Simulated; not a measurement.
{"formula": "VB2", "space_group": "P6/mmm", "property": "the elastic constants, and the bulk, shear and Young's moduli", "method": {"name": "small strains, starting from the crystal as relaxed in vdW-DF2", "program": "VASP 6.6.1", "run_in": "vdW-DF2", "as_run": ["VASP strained the relaxed crystal, in vdW-DF2."], "in_general": "The cell is strained slightly along each independent direction, its atoms are relaxed, and the elastic constants are read from the stresses, in the ground state's own method and magnetic order. The moduli are Hill's means for a dense polycrystal at 0 K. They say how a perfect crystal gives at first, and nothing of when it yields or breaks. Our DFT code, VASP or ABINIT gives the forces and stresses, and our own scripts fit the constants to them. Outside our DFT code they also relax the atoms, and they correct VASP's stress for its cutoff."}, "notes": ["VASP strained the relaxed crystal, in vdW-DF2."], "values": {"bulk_modulus_in_GPa": 257, "shear_modulus_in_GPa": 211, "Young's_modulus_in_GPa": 497}, "structure": {"cell": {"a": 3.008, "c": 3.11}, "sites": [["V", "1a", 0, 0, 0], ["B", "2d", "1/3", "2/3", 0.5]], "relaxed_in": "vdW-DF2", "starting_structure": "a measured one from the Crystallography Open Database"}, "notes_on_the_results": {"notes": ["Elastic constants in GPa (atoms relaxed under strains of about 2%, x along a and y in the plane of a and b): C₁₁ = 625, C₁₂ = 110, C₁₃ = 116, C₃₃ = 418, C₄₄ = 187.", "A polycrystal, by Hill's mean: bulk modulus 257 GPa, shear modulus 211 GPa, Young's modulus 497 GPa, Poisson's ratio 0.18."]}, "run_times": {"this_calculation": ["The learned potential PET-OMat, finite-difference Hessian to precondition DFT's relaxation, 4 runs (3 atoms): 1 to 12 s each on 4 vCPUs (AMD EPYC), summing to 24 s.", "VASP, vdW-DF2 relaxation in a fixed cell for the elastic constants, 4 runs (3 atoms, 24×24×24 k-mesh): from 43 s (1 step) to 6.9 min (3 steps) on 16 vCPUs, summing to 15 min.", "Together these used 4.0 vCPU-hours."]}}